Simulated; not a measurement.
{"formula": "YTi2Pt2", "space_group": "I4/mmm", "property": "plasma frequency and Fermi velocity", "method": {"name": "r²SCAN", "program": "The DFT code and BoltzTraP2 26.3.1", "known_error": "In our tests on 28 metals, its plasma frequencies missed the measured ones by 13% in the median and were mostly too high, most of all in the magnets Fe and FeSn, at 1.7 and 2.6 times the measured."}, "notes": ["BoltzTraP2 interpolated the bands from 180 irreducible k-points. The sums over the Fermi surface are at 300 K, without spin–orbit coupling. The plasma frequency is Drude's, unscreened. All electrons are taken to have one mean free path λ, which isn't calculated. Correlations that make electrons heavier are left out."], "structure": {"cell": {"a": 4.328, "c": 10.568}, "sites": [["Y", "2a", 0, 0, 0], ["Ti", "4d", 0, 0.5, 0.25], ["Pt", "4e", 0, 0, 0.3761]], "relaxed_in": "r²SCAN", "starting_structure": "a calculated one from the Alexandria database"}, "values": {"plasma_frequency_eV": 3.83, "rms_fermi_velocity_1e5_m_per_s": 3.85, "resistivity_times_mean_free_path_1e-16_ohm_m2": 13.7, "lowest_plasma_frequency_eV": 3.81, "highest_plasma_frequency_eV": 3.85, "resistivity_times_mean_free_path_along_best_axis_1e-16_ohm_m2": 13.1, "resistivity_times_mean_free_path_along_worst_axis_1e-16_ohm_m2": 14.0}, "ground_state": {"method": "r²SCAN", "program": "dft", "energy_above_hull_meV_per_atom": 53, "magnetic_order": "none"}, "notes_on_the_results": {"notes": ["The plasma frequency is 3.85 eV in the ab plane and 3.81 along c, with a root mean square of 3.83. On their own k-mesh, these sums have 0.75 states per eV and atom at the Fermi level.", "The resistivity times λ is 14.0 × 10⁻¹⁶ Ω m² in the ab plane and 13.1 along c, with a harmonic mean of 13.7."]}, "run_times": {"this_property": ["r²SCAN single point with band energies, 3 runs (5 atoms, 512 k-points): from 11 s (bands at 89 k-points) to 19 s (bands at 320 k-points) on 4 vCPUs (AMD EPYC), summing to 44 s.", "BoltzTraP2, band interpolation and Boltzmann transport, 2 runs (5 atoms): 5 s (3 bands, 89 irreducible k-points) and 5 s (4 bands, 180 irreducible k-points) on 4 vCPUs (AMD EPYC).", "Together these used 3.6 vCPU-minutes."]}}